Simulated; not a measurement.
{"formula": "Sr2TaO3N", "space_group": "Immm", "property": "band gap", "method": {"name": "HSE06, without phonons or spin–orbit coupling, but for the values that name the coupling", "program": "dft", "known_error": "In our tests on 150 semiconductors to which it gave 1 to 4 eV, HSE06 missed the measured gap by 0.3 eV on average, and was up to about 1 eV too narrow in ionic ones."}, "notes": ["The change that spin–orbit coupling makes to the gap is from HSE06 made self-consistent with it."], "caution": "The crystal's structure or ground state is in some doubt; see the notes after the results.", "values": {"band_gap_eV": 1.84, "gap_type": "direct", "valence_top_at": "Γ", "conduction_bottom_at": "Γ", "least_direct_gap_eV": 1.84, "band_gap_with_spin_orbit_eV": 1.82, "least_direct_gap_with_spin_orbit_eV": 1.82}, "structure": {"cell": {"a": 4.004, "b": 4.054, "c": 12.662}, "sites": [["Sr", "4i", 0, 0, 0.3547], ["Ta", "2a", 0, 0, 0], ["O", "2b", 0, 0.5, 0.5], ["O", "4i", 0, 0, 0.1605], ["N", "2d", 0.5, 0, 0.5]], "relaxed_in": "r²SCAN", "starting_structure": "a calculated one from the Materials Project"}, "ground_state": {"method": "r²SCAN", "program": "dft", "energy_above_hull_meV_per_atom": 46, "band_gap_eV": 1.07, "band_gap_with_spin_orbit_eV": 1.04, "magnetic_order": "none"}, "notes_on_the_results": {"notes": ["The remaining notes are on the crystal's structure and ground state.", "The crystal lies 46 meV per atom above another structure of this formula, one from OQMD in space group Cmcm."]}, "run_times": {"this_property": ["HSE06 single point with band energies (7 atoms, 147 k-points, bands at 2 k-points): 20 s on 16 vCPUs (Intel Xeon).", "HSE06 single point (7 atoms, 32 k-points): 5 s on 16 vCPUs (AMD EPYC).", "HSE06+SOC single point (7 atoms, 32 k-points): 28 s on 16 vCPUs (AMD EPYC 9R45).", "Together these used 14 vCPU-minutes."]}}